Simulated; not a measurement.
{"formula": "Zn3P2S8", "space_group": "P-4n2", "property": "Seebeck coefficient against doping and temperature", "of": {"carriers": "electrons"}, "method": {"name": "Boltzmann equation at a constant relaxation time, on r²SCAN's bands with spin–orbit coupling", "program": "The DFT code and BoltzTraP2 26.3.1", "known_error": "In our only tests with gaps over 1 eV in r²SCAN, on three oxides and TiCoSb, whose gaps reach 2.2 eV, it fell short of all 14 measured coefficients, typically by a third. Our checks add no k-points between the lines that a note describes, so a value can occasionally be off by several times what they show, above all where many bands cross near an edge, as in a supercell."}, "notes": ["Each mass is that of one parabolic band with as many electrons and the same conductivity or Seebeck coefficient.", "The values without an axis are for grains of all orientations side by side.", "While one sign of carrier conducts, the coefficient depends on how the relaxation time changes with energy, and not on its length. The second set of values has scattering in proportion to the density of states, which in doped crystals missed measurements by more, nearly always falling short, and sometimes had the wrong sign.", "The highest power factor is sought among the dopings of 10¹⁷ to 10²¹ per cm³ that give the coefficient the carriers' own sign, and leave the Fermi level within 0.5 eV of the gap.", "Doping only moves the Fermi level in the static crystal's bands, which is crude at 10²¹ per cm³. Phonon drag and polarons are left out, and whether the crystal can be so doped or so heated isn't calculated.", "The remaining notes are on the crystal's structure and ground state.", "The gap in r²SCAN is typically 20 to 30% too narrow, by our tests."], "values": {"net_doping_per_cm3": [1e+18, 1e+19, 1e+20, 1e+21], "seebeck_coefficient_microvolt_per_K": {"300 K": [-530, -333, -149, -33], "600 K": [-614, -416, -223, -72], "900 K": [-668, -470, -275, -112]}, "seebeck_coefficient_with_scattering_by_density_of_states_microvolt_per_K": {"300 K": [-491, -295, -118, 1], "600 K": [-570, -373, -180, -11], "900 K": [-614, -416, -220, -38]}, "seebeck_coefficient_by_axis_microvolt_per_K": {"a": {"300 K": [-535, -338, -154, -39], "600 K": [-623, -425, -232, -91], "900 K": [-686, -488, -294, -137]}, "c": {"300 K": [-526, -329, -145, -26], "600 K": [-607, -409, -215, -52], "900 K": [-652, -454, -258, -82]}}, "conductivity_over_relaxation_time_1e18_per_ohm_m_s": {"300 K": [0.024, 0.24, 2.4, 21], "600 K": [0.023, 0.23, 2.3, 18], "900 K": [0.021, 0.21, 2.0, 16]}, "conductivity_over_relaxation_time_by_axis_1e18_per_ohm_m_s": {"a": {"300 K": [0.015, 0.15, 1.6, 15], "600 K": [0.016, 0.16, 1.6, 14], "900 K": [0.015, 0.15, 1.5, 13]}, "c": {"300 K": [0.041, 0.41, 4.0, 31], "600 K": [0.038, 0.38, 3.7, 27], "900 K": [0.032, 0.32, 3.1, 22]}}, "fermi_level_above_the_conduction_band_bottom_eV": {"300 K": [-0.1, -0.03, 0.05, 0.27], "600 K": [-0.24, -0.12, 0.01, 0.24], "900 K": [-0.42, -0.24, -0.05, 0.2]}, "conductivity_mass_in_electron_masses": {"300 K": [1.2, 1.2, 1.2, 1.4], "600 K": [1.2, 1.2, 1.2, 1.5], "900 K": [1.4, 1.4, 1.4, 1.8]}, "seebeck_mass_in_electron_masses": {"300 K": [1.3, 1.3, 1.3, 1.1], "600 K": [1.3, 1.3, 1.3, 1.2], "900 K": [1.3, 1.3, 1.3, 1.4]}, "highest_power_factor_over_relaxation_time_1e10_W_per_m_K2_s": {"300 K": 5.3, "600 K": 13, "900 K": 21}, "doping_at_that_power_factor_per_cm3": {"300 K": 1e+20, "600 K": 3e+20, "900 K": 5e+20}, "seebeck_coefficient_at_that_power_factor_microvolt_per_K": {"300 K": -138, "600 K": -150, "900 K": -155}, "gap_of_these_bands_eV": 2.72}, "structure": {"cell": {"a": 7.833, "c": 9.096}, "sites": [["Zn", "2a", 0, 0, 0], ["Zn", "4h", 0, 0.5, 0.0154], ["P", "4f", 0.2423, 0.2577, 0.25], ["S", "8i", 0.0235, 0.7485, 0.8622], ["S", "8i", 0.0312, 0.237, 0.3749]], "relaxed_in": "r²SCAN", "starting_structure": "a measured one from the Crystallography Open Database"}, "ground_state": {"method": "r²SCAN", "program": "dft", "energy_above_hull_meV_per_atom": 0, "magnetic_order": "none"}, "notes_on_the_results": {"notes": ["The bands have a gap of 2.72 eV, against a gap of 2.72 eV without spin–orbit coupling.", "Within 0.3 eV of their bottom, the conduction bands have minima at Γ (one valley).", "The sums count the calculated bands' states within 1.2 eV of the band edges, with BoltzTraP2's limit on the Fermi function's argument (fd._FD_XMAX) set to 60. For the second set, our script finds the mean squared velocity at each energy in bins of 0.005 meV, on up to eight randomly shifted k-meshes.", "BoltzTraP2 interpolated the bands from 216 k-points that symmetry leaves distinct, and misses further points near the edges by about 2 meV. The crystal's lattice planes lie up to 9.1 Å apart, so each k-point near a band edge was put on a line of 16 across the zone, at right angles to those planes. As a check, the sums were repeated with lines of half as many, and with a Fourier series that is smoother from one line to the next, each time with other random shifts. That changes the given tables of Seebeck coefficients and conductivities by 5% or less, with a coefficient's size taken as at least 86 μV/K and at most 500."]}, "run_times": {"this_property": ["r²SCAN+SOC single point with band energies, 2 runs (26 atoms, 3×3×3 k-mesh): 37 s (bands at 15 k-points) and 71 s (bands at 50 k-points) on 16 vCPUs (AMD EPYC).", "r²SCAN+SOC single point with band energies (26 atoms, 3×3×3 k-mesh, bands at 181 k-points): 8.7 min on 16 vCPUs (Intel Xeon).", "BoltzTraP2, band interpolation and Boltzmann transport, 3 runs (26 atoms, 40 bands): from 18 s to 32 s (both of those: 216 irreducible k-points) on 4 vCPUs (AMD EPYC), summing to 82 s.", "BoltzTraP2, band interpolation and search for valleys (26 atoms, 40 bands, 41 irreducible k-points): 3 s on 4 vCPUs (AMD EPYC).", "Together these used 2.9 vCPU-hours."]}}